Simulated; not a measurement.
{"material": "amorphous Ta₀.₇Ga₀.₃O₂.₂ on GaN", "family": "amorphous insulators on GaN and silicon carbide", "design": {"channel": "GaN", "host": "Ta", "guest": "Ga", "share": 0.3, "nitrogen": 0}, "what": "one periodic stack of amorphous Ta₀.₇Ga₀.₃O₂.₂ and GaN(0001), with two interfaces", "formula": "Ga130Ta24H18N120O84", "method": "Quenched from the melt with the learned potential PET-MAD, and partly relaxed in r²SCAN with the channel's inner planes held. The barriers use this stack's line-up, HSE06 edges for the channel, and dielectric-dependent PBE0 edges for the vibrating glass. The channel is two mirrored halves, whose backs are capped with hydrogen and face each other across a gap.", "check_against_measurements": {"summary": "Barriers for holes were compared with 18 photoemission values from three groups, mostly of simple oxides on GaN. A change of insulator within one group's values was 0.63 eV off, against 1.03 eV for predicting no change, but among the metal oxides alone it was hardly better than predicting no change. Barriers for electrons failed the same check (1.6 eV off, no better than no change), and oxynitrides, the interface's own dipole and the other properties are unchecked.", "properties": {"barrier for holes": {"bar": "missed, with an error in a change of 0.63 eV, where 0.5 was allowed and predicting no change gives 1.03", "least_change_taken_as_resolved": "0.65 eV"}}, "failed": {"barrier for electrons": "an error in a change of 1.63 eV, against a bar of 0.50 and 1.60 for predicting no change"}}, "known_limit": "Against 12 measured cases on GaN and SiC, ten of this method's conduction edges were within about 0.8 eV, as often high as low. MgO's was about 3 eV too low, and that of an oxide of Al and Ti 1.5 eV too high. So a change in the barrier for electrons between insulators was no better than predicting none.", "caveats": ["By our own rule, a cell is partly crystallised if its cations' strongest Bragg peak is over half a perfect crystal's. Glassy ones have 0.15 to 0.4 of it, and some lie between.", "The hybrid's gaps of these glasses can miss those of real films by about 2 eV either way. Silica's is 9.9 eV against a measured 8.9 (Afanas'ev and Stesmans, 2000), and MgO's barriers on GaN are 2.3 eV for holes and 0.1 for electrons, against a measured 1.2 and 2.8 (Supardan and colleagues, 2019)."], "against_photoemission": "This very pair wasn't compared. In the check's Ta₂O₅ on GaN, the insulator's conduction edge over the channel's valence edge is 0.78 eV above one group's measured value, and the barrier for holes is 0.44 eV above one group's measured value. This design may miss by another amount.", "quench_ps": 13.8, "partly_crystallised": false, "strongest_bragg_peak_of_the_cations": 0.325, "barriers_ev": {"electrons": 1.662, "holes": 1.238}, "r2scan_gap_at_one_k_point_ev": 2.393, "largest_force_left_ev_angstrom": 0.09, "structure_from_learned_potential": {"lattice_angstrom": [[9.567, 5.524, 0.0], [-9.567, 5.524, 0.0], [0.0, 0.0, 46.416]], "sites_fractional": [["Ga", 0.9995, 0.4959, 0.6047], ["Ga", 0.1697, 0.8338, 0.6026], ["Ga", 0.9989, 0.9965, 0.605], ["Ga", 0.1698, 0.3382, 0.6042], ["Ga", 0.3375, 0.6677, 0.6025], ["Ga", 0.3367, 0.1673, 0.6042], ["Ga", 0.5007, 0.499, 0.6041], ["Ga", 0.6696, 0.8382, 0.6059], ["Ga", 0.5017, 0.0006, 0.6019], ["Ga", 0.666, 0.334, 0.6033], ["Ga", 0.8346, 0.6647, 0.604], ["Ga", 0.8375, 0.1663, 0.6051], ["N", 0.1672, 0.6645, 0.5911], ["N", 0.334, 0.0009, 0.5897], ["N", 0.1664, 0.1661, 0.5925], ["N", 0.3366, 0.5009, 0.5894], ["N", 0.5039, 0.8338, 0.5893], ["N", 0.5002, 0.3339, 0.5894], ["N", 0.6685, 0.6691, 0.5922], ["N", 0.8358, 0.9997, 0.5907], ["N", 0.6715, 0.1689, 0.591], ["N", 0.8351, 0.4996, 0.5901], ["N", 0.001, 0.8328, 0.5902], ["N", 0.0012, 0.3322, 0.59], ["Ga", 0.1664, 0.6658, 0.5486], ["Ga", 0.3334, 0.0005, 0.548], ["Ga", 0.1664, 0.1665, 0.5493], ["Ga", 0.3338, 0.4998, 0.5481], ["Ga", 0.5011, 0.8331, 0.548], ["Ga", 0.5001, 0.3337, 0.5481], ["Ga", 0.6667, 0.6673, 0.5492], ["Ga", 0.8334, 0.9999, 0.5488], ["Ga", 0.6682, 0.1675, 0.5486], ["Ga", 0.8339, 0.5001, 0.5485], ["Ga", 0.9997, 0.8334, 0.5484], ["Ga", 1.0, 0.3331, 0.5485], ["N", 0.0, 0.5, 0.5347], ["N", 0.1667, 0.8333, 0.5347], ["N", 0.0, 0.0, 0.5347], ["N", 0.1667, 0.3333, 0.5347], ["N", 0.3333, 0.6667, 0.5347], ["N", 0.3333, 0.1667, 0.5347], ["N", 0.5, 0.5, 0.5347], ["N", 0.6667, 0.8333, 0.5347], ["N", 0.5, 0.0, 0.5347], ["N", 0.6667, 0.3333, 0.5347], ["N", 0.8333, 0.6667, 0.5347], ["N", 0.8333, 0.1667, 0.5347], ["Ga", 0.0, 0.5, 0.4926], ["Ga", 0.1667, 0.8333, 0.4926], ["Ga", 0.0, 0.0, 0.4926], ["Ga", 0.1667, 0.3333, 0.4926], ["Ga", 0.3333, 0.6667, 0.4926], ["Ga", 0.3333, 0.1667, 0.4926], ["Ga", 0.5, 0.5, 0.4926], ["Ga", 0.6667, 0.8333, 0.4926], ["Ga", 0.5, 0.0, 0.4926], ["Ga", 0.6667, 0.3333, 0.4926], ["Ga", 0.8333, 0.6667, 0.4926], ["Ga", 0.8333, 0.1667, 0.4926], ["N", 0.1667, 0.6667, 0.4788], ["N", 0.3333, 1.0, 0.4788], ["N", 0.1667, 0.1667, 0.4788], ["N", 0.3333, 0.5, 0.4788], ["N", 0.5, 0.8333, 0.4788], ["N", 0.5, 0.3333, 0.4788], ["N", 0.6667, 0.6667, 0.4788], ["N", 0.8333, 1.0, 0.4788], ["N", 0.6667, 0.1667, 0.4788], ["N", 0.8333, 0.5, 0.4788], ["N", 0.0, 0.8333, 0.4788], ["N", 1.0, 0.3333, 0.4788], ["Ga", 0.1667, 0.6667, 0.4366], ["Ga", 0.3333, 1.0, 0.4366], ["Ga", 0.1667, 0.1667, 0.4366], ["Ga", 0.3333, 0.5, 0.4366], ["Ga", 0.5, 0.8333, 0.4366], ["Ga", 0.5, 0.3333, 0.4366], ["Ga", 0.6667, 0.6667, 0.4366], ["Ga", 0.8333, 1.0, 0.4366], ["Ga", 0.6667, 0.1667, 0.4366], ["Ga", 0.8333, 0.5, 0.4366], ["Ga", 0.0, 0.8333, 0.4366], ["Ga", 1.0, 0.3333, 0.4366], ["N", 0.0, 0.5, 0.4228], ["N", 0.1667, 0.8333, 0.4228], ["N", 0.0, 0.0, 0.4228], ["N", 0.1667, 0.3333, 0.4228], ["N", 0.3333, 0.6667, 0.4228], ["N", 0.3333, 0.1667, 0.4228], ["N", 0.5, 0.5, 0.4228], ["N", 0.6667, 0.8333, 0.4228], ["N", 0.5, 0.0, 0.4228], ["N", 0.6667, 0.3333, 0.4228], ["N", 0.8333, 0.6667, 0.4228], ["N", 0.8333, 0.1667, 0.4228], ["Ga", 0.0, 0.5, 0.3807], ["Ga", 0.1667, 0.8333, 0.3807], ["Ga", 0.0, 0.0, 0.3807], ["Ga", 0.1667, 0.3333, 0.3807], ["Ga", 0.3333, 0.6667, 0.3807], ["Ga", 0.3333, 0.1667, 0.3807], ["Ga", 0.5, 0.5, 0.3807], ["Ga", 0.6667, 0.8333, 0.3807], ["Ga", 0.5, 0.0, 0.3807], ["Ga", 0.6667, 0.3333, 0.3807], ["Ga", 0.8333, 0.6667, 0.3807], ["Ga", 0.8333, 0.1667, 0.3807], ["N", 0.1667, 0.6667, 0.3669], ["N", 0.3333, 1.0, 0.3669], ["N", 0.1667, 0.1667, 0.3669], ["N", 0.3333, 0.5, 0.3669], ["N", 0.5, 0.8333, 0.3669], ["N", 0.5, 0.3333, 0.3669], ["N", 0.6667, 0.6667, 0.3669], ["N", 0.8333, 1.0, 0.3669], ["N", 0.6667, 0.1667, 0.3669], ["N", 0.8333, 0.5, 0.3669], ["N", 0.0, 0.8333, 0.3669], ["N", 1.0, 0.3333, 0.3669], ["H", 0.3333, 1.0, 0.3449], ["H", 0.1667, 0.1667, 0.3449], ["H", 0.3333, 0.5, 0.3449], ["H", 0.5, 0.8333, 0.3449], ["H", 0.6667, 0.6667, 0.3449], ["H", 0.6667, 0.1667, 0.3449], ["H", 0.8333, 0.5, 0.3449], ["H", 0.0, 0.8333, 0.3449], ["H", 1.0, 0.3333, 0.3449], ["Ga", 0.0017, 0.4958, 0.9987], ["Ga", 0.1689, 0.8323, 0.0003], ["Ga", 0.9964, 0.9938, 0.9995], ["Ga", 0.172, 0.3309, 0.0034], ["Ga", 0.3377, 0.6629, 0.9987], ["Ga", 0.3278, 0.163, 0.9999], ["Ga", 0.507, 0.5016, 0.9983], ["Ga", 0.667, 0.8388, 0.9996], ["Ga", 0.5023, 0.0087, 0.9999], ["Ga", 0.6692, 0.335, 0.999], ["Ga", 0.8406, 0.6672, 0.0025], ["Ga", 0.8336, 0.1644, 0.0016], ["N", 0.1692, 0.6636, 0.0121], ["N", 0.334, 0.0003, 0.0141], ["N", 0.1616, 0.158, 0.0149], ["N", 0.3412, 0.5008, 0.0145], ["N", 0.4976, 0.8364, 0.0128], ["N", 0.4986, 0.3311, 0.0123], ["N", 0.6713, 0.6717, 0.0132], ["N", 0.8331, 0.9983, 0.0142], ["N", 0.6692, 0.1701, 0.0141], ["N", 0.8376, 0.4968, 0.0146], ["N", 0.0059, 0.8347, 0.0146], ["N", 0.0022, 0.3308, 0.0141], ["Ga", 0.167, 0.6659, 0.0551], ["Ga", 0.3335, 0.0002, 0.0559], ["Ga", 0.1659, 0.1645, 0.0564], ["Ga", 0.3354, 0.5009, 0.0561], ["Ga", 0.4993, 0.8338, 0.0554], ["Ga", 0.4998, 0.3333, 0.0551], ["Ga", 0.6668, 0.6673, 0.0556], ["Ga", 0.8335, 0.9994, 0.0561], ["Ga", 0.6667, 0.1674, 0.056], ["Ga", 0.8341, 0.4989, 0.0561], ["Ga", 0.0013, 0.8342, 0.0563], ["Ga", 0.0001, 0.3333, 0.0561], ["N", 0.0, 0.5, 0.0697], ["N", 0.1667, 0.8333, 0.0697], ["N", 0.0, 0.0, 0.0697], ["N", 0.1667, 0.3333, 0.0697], ["N", 0.3333, 0.6667, 0.0697], ["N", 0.3333, 0.1667, 0.0697], ["N", 0.5, 0.5, 0.0697], ["N", 0.6667, 0.8333, 0.0697], ["N", 0.5, 0.0, 0.0697], ["N", 0.6667, 0.3333, 0.0697], ["N", 0.8333, 0.6667, 0.0697], ["N", 0.8333, 0.1667, 0.0697], ["Ga", 0.0, 0.5, 0.1119], ["Ga", 0.1667, 0.8333, 0.1119], ["Ga", 0.0, 0.0, 0.1119], ["Ga", 0.1667, 0.3333, 0.1119], ["Ga", 0.3333, 0.6667, 0.1119], ["Ga", 0.3333, 0.1667, 0.1119], ["Ga", 0.5, 0.5, 0.1119], ["Ga", 0.6667, 0.8333, 0.1119], ["Ga", 0.5, 0.0, 0.1119], ["Ga", 0.6667, 0.3333, 0.1119], ["Ga", 0.8333, 0.6667, 0.1119], ["Ga", 0.8333, 0.1667, 0.1119], ["N", 0.1667, 0.6667, 0.1257], ["N", 0.3333, 1.0, 0.1257], ["N", 0.1667, 0.1667, 0.1257], ["N", 0.3333, 0.5, 0.1257], ["N", 0.5, 0.8333, 0.1257], ["N", 0.5, 0.3333, 0.1257], ["N", 0.6667, 0.6667, 0.1257], ["N", 0.8333, 1.0, 0.1257], ["N", 0.6667, 0.1667, 0.1257], ["N", 0.8333, 0.5, 0.1257], ["N", 0.0, 0.8333, 0.1257], ["N", 1.0, 0.3333, 0.1257], ["Ga", 0.1667, 0.6667, 0.1679], ["Ga", 0.3333, 1.0, 0.1679], ["Ga", 0.1667, 0.1667, 0.1679], ["Ga", 0.3333, 0.5, 0.1679], ["Ga", 0.5, 0.8333, 0.1679], ["Ga", 0.5, 0.3333, 0.1679], ["Ga", 0.6667, 0.6667, 0.1679], ["Ga", 0.8333, 1.0, 0.1679], ["Ga", 0.6667, 0.1667, 0.1679], ["Ga", 0.8333, 0.5, 0.1679], ["Ga", 0.0, 0.8333, 0.1679], ["Ga", 1.0, 0.3333, 0.1679], ["N", 0.0, 0.5, 0.1817], ["N", 0.1667, 0.8333, 0.1817], ["N", 0.0, 0.0, 0.1817], ["N", 0.1667, 0.3333, 0.1817], ["N", 0.3333, 0.6667, 0.1817], ["N", 0.3333, 0.1667, 0.1817], ["N", 0.5, 0.5, 0.1817], ["N", 0.6667, 0.8333, 0.1817], ["N", 0.5, 0.0, 0.1817], ["N", 0.6667, 0.3333, 0.1817], ["N", 0.8333, 0.6667, 0.1817], ["N", 0.8333, 0.1667, 0.1817], ["Ga", 0.0, 0.5, 0.2238], ["Ga", 0.1667, 0.8333, 0.2238], ["Ga", 0.0, 0.0, 0.2238], ["Ga", 0.1667, 0.3333, 0.2238], ["Ga", 0.3333, 0.6667, 0.2238], ["Ga", 0.3333, 0.1667, 0.2238], ["Ga", 0.5, 0.5, 0.2238], ["Ga", 0.6667, 0.8333, 0.2238], ["Ga", 0.5, 0.0, 0.2238], ["Ga", 0.6667, 0.3333, 0.2238], ["Ga", 0.8333, 0.6667, 0.2238], ["Ga", 0.8333, 0.1667, 0.2238], ["N", 0.1667, 0.6667, 0.2376], ["N", 0.3333, 1.0, 0.2376], ["N", 0.1667, 0.1667, 0.2376], ["N", 0.3333, 0.5, 0.2376], ["N", 0.5, 0.8333, 0.2376], ["N", 0.5, 0.3333, 0.2376], ["N", 0.6667, 0.6667, 0.2376], ["N", 0.8333, 1.0, 0.2376], ["N", 0.6667, 0.1667, 0.2376], ["N", 0.8333, 0.5, 0.2376], ["N", 0.0, 0.8333, 0.2376], ["N", 1.0, 0.3333, 0.2376], ["H", 0.3333, 1.0, 0.2596], ["H", 0.1667, 0.1667, 0.2596], ["H", 0.3333, 0.5, 0.2596], ["H", 0.5, 0.8333, 0.2596], ["H", 0.6667, 0.6667, 0.2596], ["H", 0.6667, 0.1667, 0.2596], ["H", 0.8333, 0.5, 0.2596], ["H", 0.0, 0.8333, 0.2596], ["H", 1.0, 0.3333, 0.2596], ["O", 0.5656, 0.5385, 0.9591], ["O", 0.8574, 0.2334, 0.788], ["O", 0.3689, 0.1863, 0.6432], ["Ta", 0.168, 0.2981, 0.7184], ["Ga", 0.9315, 0.2961, 0.938], ["Ta", 0.4585, 0.2829, 0.8873], ["O", 0.1093, 0.2458, 0.805], ["O", 0.1761, 0.655, 0.7407], ["Ta", 0.8164, 0.833, 0.8404], ["O", 0.8111, 0.9829, 0.7548], ["O", 0.0334, 0.8324, 0.9133], ["O", 0.4064, 0.3177, 0.8522], ["Ga", 0.107, 0.9374, 0.8048], ["Ga", 0.7327, 0.3198, 0.8874], ["O", 0.7996, 0.4842, 0.8014], ["O", 0.9037, 0.5532, 0.9139], ["O", 0.6703, 0.461, 0.6899], ["Ta", 0.1489, 0.9689, 0.7378], ["O", 0.3763, 0.7164, 0.7922], ["O", 0.8361, 0.4206, 0.8576], ["O", 0.6906, 0.3824, 0.9605], ["O", 0.3533, 0.6206, 0.96], ["O", 0.8553, 0.658, 0.6438], ["O", 0.8777, 0.9885, 0.814], ["Ta", 0.2232, 0.2276, 0.9327], ["O", 0.973, 0.9552, 0.6456], ["O", 0.2056, 0.8506, 0.9605], ["Ga", 0.1965, 0.5155, 0.9382], ["Ga", 0.8636, 0.0196, 0.6677], ["Ga", 0.0083, 0.6281, 0.7261], ["O", 0.9694, 0.6462, 0.6886], ["O", 0.6776, 0.8766, 0.6455], ["O", 0.3763, 0.7367, 0.8526], ["O", 0.4745, 0.68, 0.9057], ["O", 0.2094, 0.3174, 0.9658], ["O", 0.3653, 0.3685, 0.9113], ["Ta", 0.7462, 0.544, 0.9385], ["Ta", 0.6995, 0.3433, 0.7189], ["Ta", 0.0148, 0.8176, 0.6652], ["O", 0.014, 0.1966, 0.6892], ["O", 0.1568, 0.8381, 0.6425], ["O", 0.9491, 0.788, 0.8198], ["Ta", 0.9446, 0.1287, 0.783], ["O", 0.3346, 0.445, 0.7415], ["Ga", 0.887, 0.4085, 0.7813], ["O", 0.5234, 0.8809, 0.7429], ["O", 0.8129, 0.149, 0.9619], ["O", 0.2786, 0.8751, 0.8991], ["O", 0.8306, 0.3507, 0.6908], ["O", 0.478, 0.4816, 0.6439], ["O", 0.1805, 0.3884, 0.6424], ["O", 0.5167, 0.078, 0.9605], ["O", 0.0621, 0.5443, 0.7964], ["Ta", 0.4929, 0.3175, 0.6691], ["O", 0.3309, 0.1243, 0.9103], ["O", 0.2938, 0.1294, 0.9602], ["O", 0.0478, 0.6851, 0.8595], ["Ta", 0.4101, 0.7948, 0.8915], ["O", 0.5435, 0.6059, 0.794], ["O", 0.6463, 0.172, 0.7376], ["O", 0.8177, 0.8905, 0.6976], ["O", 0.4931, 0.9762, 0.6403], ["O", 0.6388, 0.4217, 0.9028], ["O", 0.0264, 0.4659, 0.9595], ["O", 0.6256, 0.7796, 0.8398], ["Ta", 0.4881, 0.0017, 0.7218], ["O", 0.5546, 0.193, 0.8754], ["Ta", 0.2082, 0.6987, 0.7794], ["Ta", 0.3482, 0.5176, 0.6687], ["O", 0.8817, 0.6596, 0.9646], ["O", 0.3279, 0.9886, 0.7414], ["O", 0.622, 0.6802, 0.7394], ["O", 0.7429, 0.7171, 0.9243], ["O", 0.9686, 0.4624, 0.6439], ["Ta", 0.505, 0.4991, 0.7591], ["Ta", 0.653, 0.0153, 0.9321], ["O", 0.7913, 0.9872, 0.9172], ["O", 0.381, 0.883, 0.6911], ["O", 0.7444, 0.6246, 0.8492], ["O", 0.2051, 0.8537, 0.7924], ["Ta", 0.6879, 0.8645, 0.7272], ["O", 0.1846, 0.459, 0.6933], ["O", 0.3996, 0.3317, 0.7867], ["O", 0.3637, 0.3671, 0.6889], ["O", 0.6346, 0.8548, 0.9601], ["O", 0.3224, 0.473, 0.8306], ["O", 0.9577, 0.9561, 0.9607], ["O", 0.8742, 0.1654, 0.6441], ["O", 0.3707, 0.6781, 0.6421], ["Ta", 0.8711, 0.5774, 0.836], ["O", 0.7703, 0.2274, 0.9154], ["O", 0.1002, 0.3395, 0.921], ["O", 0.5806, 0.9685, 0.892], ["O", 0.104, 0.926, 0.6973], ["O", 0.8747, 0.4586, 0.7432], ["Ga", 0.0045, 0.3332, 0.6648], ["O", 0.0732, 0.0937, 0.912], ["Ta", 0.0753, 0.7008, 0.8986], ["Ta", 0.34, 0.9843, 0.9373], ["Ga", 0.8292, 0.4869, 0.6638], ["O", 0.2078, 0.1555, 0.7234], ["O", 0.0461, 0.2488, 0.7489], ["Ta", 0.5051, 0.8539, 0.6659], ["O", 0.0185, 0.7789, 0.7446], ["O", 0.2023, 0.6297, 0.9078], ["O", 0.5133, 0.1961, 0.6964], ["O", 0.0781, 0.0177, 0.7716], ["O", 0.2178, 0.0895, 0.8258], ["O", 0.6417, 0.9771, 0.6961], ["O", 0.4753, 0.6816, 0.6889], ["Ga", 0.5442, 0.6777, 0.9411], ["Ta", 0.9128, 0.9095, 0.9217], ["O", 0.4426, 0.8771, 0.934], ["Ta", 0.4476, 0.6568, 0.8228], ["Ta", 0.287, 0.2811, 0.8184], ["O", 0.6567, 0.3588, 0.6423], ["O", 0.8878, 0.8991, 0.8751], ["O", 0.6023, 0.413, 0.7449]]}, "structure_after_r2scan": {"lattice_angstrom": [[9.567, 5.524, 0.0], [-9.567, 5.524, 0.0], [0.0, 0.0, 46.416]], "sites_fractional": [["Ga", 0.996, 0.4954, 0.6053], ["Ga", 0.1667, 0.8339, 0.6033], ["Ga", 0.996, 0.9963, 0.6052], ["Ga", 0.1675, 0.3384, 0.6042], ["Ga", 0.3348, 0.6676, 0.6027], ["Ga", 0.3342, 0.1673, 0.6041], ["Ga", 0.498, 0.4992, 0.6044], ["Ga", 0.6667, 0.8386, 0.6062], ["Ga", 0.499, 0.0005, 0.6021], ["Ga", 0.6632, 0.334, 0.6038], ["Ga", 0.8322, 0.6646, 0.6043], ["Ga", 0.8349, 0.1663, 0.605], ["N", 0.1644, 0.6646, 0.5916], ["N", 0.3313, 0.0003, 0.5899], ["N", 0.1639, 0.166, 0.5925], ["N", 0.3346, 0.5014, 0.5896], ["N", 0.5013, 0.8336, 0.5895], ["N", 0.4981, 0.3344, 0.5896], ["N", 0.6662, 0.6694, 0.5924], ["N", 0.8333, 0.9995, 0.5908], ["N", 0.6687, 0.1688, 0.5912], ["N", 0.8325, 0.4994, 0.5904], ["N", 0.9986, 0.8328, 0.5904], ["N", 0.999, 0.3328, 0.5901], ["Ga", 0.1659, 0.6659, 0.5489], ["Ga", 0.333, 0.0003, 0.5481], ["Ga", 0.166, 0.1665, 0.5493], ["Ga", 0.3337, 0.4999, 0.5482], ["Ga", 0.5009, 0.8331, 0.5481], ["Ga", 0.4999, 0.3338, 0.5482], ["Ga", 0.6665, 0.6675, 0.5494], ["Ga", 0.8332, 0.9998, 0.5489], ["Ga", 0.6678, 0.1676, 0.5488], ["Ga", 0.8335, 0.5, 0.5486], ["Ga", 0.9995, 0.8334, 0.5485], ["Ga", 0.9997, 0.3333, 0.5486], ["N", 0.0, 0.5, 0.5347], ["N", 0.1667, 0.8333, 0.5347], ["N", 0.0, 0.0, 0.5347], ["N", 0.1667, 0.3333, 0.5347], ["N", 0.3333, 0.6667, 0.5347], ["N", 0.3333, 0.1667, 0.5347], ["N", 0.5, 0.5, 0.5347], ["N", 0.6667, 0.8333, 0.5347], ["N", 0.5, 0.0, 0.5347], ["N", 0.6667, 0.3333, 0.5347], ["N", 0.8333, 0.6667, 0.5347], ["N", 0.8333, 0.1667, 0.5347], ["Ga", 0.0, 0.5, 0.4926], ["Ga", 0.1667, 0.8333, 0.4926], ["Ga", 0.0, 0.0, 0.4926], ["Ga", 0.1667, 0.3333, 0.4926], ["Ga", 0.3333, 0.6667, 0.4926], ["Ga", 0.3333, 0.1667, 0.4926], ["Ga", 0.5, 0.5, 0.4926], ["Ga", 0.6667, 0.8333, 0.4926], ["Ga", 0.5, 0.0, 0.4926], ["Ga", 0.6667, 0.3333, 0.4926], ["Ga", 0.8333, 0.6667, 0.4926], ["Ga", 0.8333, 0.1667, 0.4926], ["N", 0.1667, 0.6667, 0.4788], ["N", 0.3333, 1.0, 0.4788], ["N", 0.1667, 0.1667, 0.4788], ["N", 0.3333, 0.5, 0.4788], ["N", 0.5, 0.8333, 0.4788], ["N", 0.5, 0.3333, 0.4788], ["N", 0.6667, 0.6667, 0.4788], ["N", 0.8333, 1.0, 0.4788], ["N", 0.6667, 0.1667, 0.4788], ["N", 0.8333, 0.5, 0.4788], ["N", 0.0, 0.8333, 0.4788], ["N", 1.0, 0.3333, 0.4788], ["Ga", 0.1667, 0.6667, 0.4366], ["Ga", 0.3333, 1.0, 0.4366], ["Ga", 0.1667, 0.1667, 0.4366], ["Ga", 0.3333, 0.5, 0.4366], ["Ga", 0.5, 0.8333, 0.4366], ["Ga", 0.5, 0.3333, 0.4366], ["Ga", 0.6667, 0.6667, 0.4366], ["Ga", 0.8333, 1.0, 0.4366], ["Ga", 0.6667, 0.1667, 0.4366], ["Ga", 0.8333, 0.5, 0.4366], ["Ga", 0.0, 0.8333, 0.4366], ["Ga", 1.0, 0.3333, 0.4366], ["N", 0.0, 0.5, 0.4228], ["N", 0.1667, 0.8333, 0.4228], ["N", 0.0, 0.0, 0.4228], ["N", 0.1667, 0.3333, 0.4228], ["N", 0.3333, 0.6667, 0.4228], ["N", 0.3333, 0.1667, 0.4228], ["N", 0.5, 0.5, 0.4228], ["N", 0.6667, 0.8333, 0.4228], ["N", 0.5, 0.0, 0.4228], ["N", 0.6667, 0.3333, 0.4228], ["N", 0.8333, 0.6667, 0.4228], ["N", 0.8333, 0.1667, 0.4228], ["Ga", 0.0, 0.5, 0.3807], ["Ga", 0.1667, 0.8333, 0.3807], ["Ga", 0.0, 0.0, 0.3807], ["Ga", 0.1667, 0.3333, 0.3807], ["Ga", 0.3333, 0.6667, 0.3807], ["Ga", 0.3333, 0.1667, 0.3807], ["Ga", 0.5, 0.5, 0.3807], ["Ga", 0.6667, 0.8333, 0.3807], ["Ga", 0.5, 0.0, 0.3807], ["Ga", 0.6667, 0.3333, 0.3807], ["Ga", 0.8333, 0.6667, 0.3807], ["Ga", 0.8333, 0.1667, 0.3807], ["N", 0.1667, 0.6667, 0.3669], ["N", 0.3333, 1.0, 0.3669], ["N", 0.1667, 0.1667, 0.3669], ["N", 0.3333, 0.5, 0.3669], ["N", 0.5, 0.8333, 0.3669], ["N", 0.5, 0.3333, 0.3669], ["N", 0.6667, 0.6667, 0.3669], ["N", 0.8333, 1.0, 0.3669], ["N", 0.6667, 0.1667, 0.3669], ["N", 0.8333, 0.5, 0.3669], ["N", 0.0, 0.8333, 0.3669], ["N", 1.0, 0.3333, 0.3669], ["H", 0.3333, 1.0, 0.3449], ["H", 0.1667, 0.1667, 0.3449], ["H", 0.3333, 0.5, 0.3449], ["H", 0.5, 0.8333, 0.3449], ["H", 0.6667, 0.6667, 0.3449], ["H", 0.6667, 0.1667, 0.3449], ["H", 0.8333, 0.5, 0.3449], ["H", 0.0, 0.8333, 0.3449], ["H", 1.0, 0.3333, 0.3449], ["Ga", 0.0009, 0.4964, 0.9989], ["Ga", 0.1678, 0.8329, 0.0005], ["Ga", 0.9946, 0.9942, 0.9993], ["Ga", 0.1716, 0.3317, 0.0033], ["Ga", 0.3368, 0.6636, 0.9988], ["Ga", 0.3266, 0.1637, 0.9998], ["Ga", 0.5048, 0.5019, 0.9985], ["Ga", 0.6657, 0.8393, 0.9995], ["Ga", 0.5012, 0.0096, 0.9999], ["Ga", 0.6675, 0.3357, 0.9992], ["Ga", 0.8395, 0.6675, 0.0022], ["Ga", 0.8326, 0.1653, 0.0016], ["N", 0.1684, 0.6643, 0.0123], ["N", 0.3332, 0.0012, 0.0142], ["N", 0.1605, 0.1584, 0.0148], ["N", 0.3402, 0.5016, 0.0147], ["N", 0.4968, 0.8373, 0.0129], ["N", 0.4973, 0.3319, 0.0125], ["N", 0.6705, 0.6723, 0.0131], ["N", 0.832, 0.9989, 0.0142], ["N", 0.6682, 0.171, 0.0142], ["N", 0.8368, 0.4975, 0.0145], ["N", 0.0045, 0.8352, 0.0145], ["N", 0.0019, 0.3313, 0.0141], ["Ga", 0.1669, 0.666, 0.0552], ["Ga", 0.3336, 0.0004, 0.0559], ["Ga", 0.1656, 0.1646, 0.0563], ["Ga", 0.3353, 0.5009, 0.0562], ["Ga", 0.4992, 0.8339, 0.0554], ["Ga", 0.4995, 0.3334, 0.0552], ["Ga", 0.6668, 0.6676, 0.0555], ["Ga", 0.8333, 0.9995, 0.056], ["Ga", 0.6666, 0.1675, 0.056], ["Ga", 0.834, 0.499, 0.056], ["Ga", 0.0011, 0.8343, 0.0562], ["Ga", 0.0, 0.3333, 0.0561], ["N", 0.0, 0.5, 0.0697], ["N", 0.1667, 0.8333, 0.0697], ["N", 0.0, 0.0, 0.0697], ["N", 0.1667, 0.3333, 0.0697], ["N", 0.3333, 0.6667, 0.0697], ["N", 0.3333, 0.1667, 0.0697], ["N", 0.5, 0.5, 0.0697], ["N", 0.6667, 0.8333, 0.0697], ["N", 0.5, 0.0, 0.0697], ["N", 0.6667, 0.3333, 0.0697], ["N", 0.8333, 0.6667, 0.0697], ["N", 0.8333, 0.1667, 0.0697], ["Ga", 0.0, 0.5, 0.1119], ["Ga", 0.1667, 0.8333, 0.1119], ["Ga", 0.0, 0.0, 0.1119], ["Ga", 0.1667, 0.3333, 0.1119], ["Ga", 0.3333, 0.6667, 0.1119], ["Ga", 0.3333, 0.1667, 0.1119], ["Ga", 0.5, 0.5, 0.1119], ["Ga", 0.6667, 0.8333, 0.1119], ["Ga", 0.5, 0.0, 0.1119], ["Ga", 0.6667, 0.3333, 0.1119], ["Ga", 0.8333, 0.6667, 0.1119], ["Ga", 0.8333, 0.1667, 0.1119], ["N", 0.1667, 0.6667, 0.1257], ["N", 0.3333, 1.0, 0.1257], ["N", 0.1667, 0.1667, 0.1257], ["N", 0.3333, 0.5, 0.1257], ["N", 0.5, 0.8333, 0.1257], ["N", 0.5, 0.3333, 0.1257], ["N", 0.6667, 0.6667, 0.1257], ["N", 0.8333, 1.0, 0.1257], ["N", 0.6667, 0.1667, 0.1257], ["N", 0.8333, 0.5, 0.1257], ["N", 0.0, 0.8333, 0.1257], ["N", 1.0, 0.3333, 0.1257], ["Ga", 0.1667, 0.6667, 0.1679], ["Ga", 0.3333, 1.0, 0.1679], ["Ga", 0.1667, 0.1667, 0.1679], ["Ga", 0.3333, 0.5, 0.1679], ["Ga", 0.5, 0.8333, 0.1679], ["Ga", 0.5, 0.3333, 0.1679], ["Ga", 0.6667, 0.6667, 0.1679], ["Ga", 0.8333, 1.0, 0.1679], ["Ga", 0.6667, 0.1667, 0.1679], ["Ga", 0.8333, 0.5, 0.1679], ["Ga", 0.0, 0.8333, 0.1679], ["Ga", 1.0, 0.3333, 0.1679], ["N", 0.0, 0.5, 0.1817], ["N", 0.1667, 0.8333, 0.1817], ["N", 0.0, 0.0, 0.1817], ["N", 0.1667, 0.3333, 0.1817], ["N", 0.3333, 0.6667, 0.1817], ["N", 0.3333, 0.1667, 0.1817], ["N", 0.5, 0.5, 0.1817], ["N", 0.6667, 0.8333, 0.1817], ["N", 0.5, 0.0, 0.1817], ["N", 0.6667, 0.3333, 0.1817], ["N", 0.8333, 0.6667, 0.1817], ["N", 0.8333, 0.1667, 0.1817], ["Ga", 0.0, 0.5, 0.2238], ["Ga", 0.1667, 0.8333, 0.2238], ["Ga", 0.0, 0.0, 0.2238], ["Ga", 0.1667, 0.3333, 0.2238], ["Ga", 0.3333, 0.6667, 0.2238], ["Ga", 0.3333, 0.1667, 0.2238], ["Ga", 0.5, 0.5, 0.2238], ["Ga", 0.6667, 0.8333, 0.2238], ["Ga", 0.5, 0.0, 0.2238], ["Ga", 0.6667, 0.3333, 0.2238], ["Ga", 0.8333, 0.6667, 0.2238], ["Ga", 0.8333, 0.1667, 0.2238], ["N", 0.1667, 0.6667, 0.2376], ["N", 0.3333, 1.0, 0.2376], ["N", 0.1667, 0.1667, 0.2376], ["N", 0.3333, 0.5, 0.2376], ["N", 0.5, 0.8333, 0.2376], ["N", 0.5, 0.3333, 0.2376], ["N", 0.6667, 0.6667, 0.2376], ["N", 0.8333, 1.0, 0.2376], ["N", 0.6667, 0.1667, 0.2376], ["N", 0.8333, 0.5, 0.2376], ["N", 0.0, 0.8333, 0.2376], ["N", 1.0, 0.3333, 0.2376], ["H", 0.3333, 1.0, 0.2596], ["H", 0.1667, 0.1667, 0.2596], ["H", 0.3333, 0.5, 0.2596], ["H", 0.5, 0.8333, 0.2596], ["H", 0.6667, 0.6667, 0.2596], ["H", 0.6667, 0.1667, 0.2596], ["H", 0.8333, 0.5, 0.2596], ["H", 0.0, 0.8333, 0.2596], ["H", 1.0, 0.3333, 0.2596], ["O", 0.5618, 0.5387, 0.9593], ["O", 0.8442, 0.2308, 0.7886], ["O", 0.3623, 0.1866, 0.643], ["Ta", 0.155, 0.2963, 0.719], ["Ga", 0.9266, 0.2983, 0.9379], ["Ta", 0.4552, 0.2839, 0.8867], ["O", 0.0934, 0.2456, 0.8056], ["O", 0.1504, 0.6444, 0.7445], ["Ta", 0.8027, 0.8257, 0.8408], ["O", 0.7965, 0.9786, 0.7551], ["O", 0.0206, 0.826, 0.9132], ["O", 0.3988, 0.3164, 0.8519], ["Ga", 0.0905, 0.9394, 0.8054], ["Ga", 0.7331, 0.3291, 0.8883], ["O", 0.7566, 0.4604, 0.8034], ["O", 0.8963, 0.5457, 0.9139], ["O", 0.6591, 0.4609, 0.6902], ["Ta", 0.1373, 0.9684, 0.7385], ["O", 0.3428, 0.7015, 0.7947], ["O", 0.8354, 0.4228, 0.8577], ["O", 0.6862, 0.3839, 0.9609], ["O", 0.3515, 0.6222, 0.9602], ["O", 0.8503, 0.6572, 0.6441], ["O", 0.865, 0.9834, 0.814], ["Ta", 0.2204, 0.2292, 0.9325], ["O", 0.9649, 0.9534, 0.6458], ["O", 0.2007, 0.8529, 0.9608], ["Ga", 0.1948, 0.515, 0.9385], ["Ga", 0.8535, 0.0173, 0.6675], ["Ga", 0.9896, 0.626, 0.7278], ["O", 0.9592, 0.6455, 0.6898], ["O", 0.6712, 0.8783, 0.6458], ["O", 0.3646, 0.7381, 0.8536], ["O", 0.4708, 0.6826, 0.9059], ["O", 0.2136, 0.3225, 0.9658], ["O", 0.3615, 0.3699, 0.9111], ["Ta", 0.7406, 0.5446, 0.9387], ["Ta", 0.6838, 0.3403, 0.7196], ["Ta", 0.007, 0.8167, 0.6657], ["O", 0.0054, 0.1957, 0.6893], ["O", 0.1502, 0.8386, 0.6432], ["O", 0.935, 0.7829, 0.8186], ["Ta", 0.931, 0.1247, 0.7834], ["O", 0.3211, 0.4448, 0.7415], ["Ga", 0.8546, 0.3982, 0.783], ["O", 0.5102, 0.8747, 0.7434], ["O", 0.8096, 0.1512, 0.962], ["O", 0.2701, 0.8742, 0.9002], ["O", 0.8188, 0.3517, 0.6922], ["O", 0.4722, 0.483, 0.6442], ["O", 0.176, 0.3888, 0.6424], ["O", 0.5136, 0.0791, 0.9608], ["O", 0.0198, 0.5559, 0.8017], ["Ta", 0.4844, 0.3176, 0.6692], ["O", 0.3301, 0.1271, 0.9102], ["O", 0.2907, 0.1302, 0.9602], ["O", 0.0409, 0.6851, 0.8597], ["Ta", 0.4029, 0.7954, 0.8923], ["O", 0.5222, 0.6021, 0.7945], ["O", 0.6321, 0.1685, 0.7383], ["O", 0.8072, 0.8904, 0.6979], ["O", 0.4868, 0.9777, 0.6406], ["O", 0.6333, 0.4247, 0.9032], ["O", 0.0251, 0.4661, 0.9598], ["O", 0.6112, 0.7704, 0.8407], ["Ta", 0.4765, 0.997, 0.7226], ["O", 0.5569, 0.2013, 0.8747], ["Ta", 0.1792, 0.695, 0.7828], ["Ta", 0.3429, 0.5187, 0.6694], ["O", 0.8794, 0.6606, 0.9643], ["O", 0.3158, 0.9858, 0.7414], ["O", 0.6104, 0.6763, 0.7404], ["O", 0.736, 0.7183, 0.9251], ["O", 0.9623, 0.4615, 0.6446], ["Ta", 0.489, 0.4958, 0.7597], ["Ta", 0.6482, 0.0178, 0.9323], ["O", 0.7865, 0.9895, 0.9172], ["O", 0.3703, 0.8793, 0.6913], ["O", 0.742, 0.6232, 0.8499], ["O", 0.1961, 0.8629, 0.7925], ["Ta", 0.6749, 0.8597, 0.7275], ["O", 0.1768, 0.4598, 0.6933], ["O", 0.38, 0.3278, 0.7871], ["O", 0.3538, 0.3657, 0.689], ["O", 0.6311, 0.857, 0.9602], ["O", 0.306, 0.4694, 0.8332], ["O", 0.9544, 0.958, 0.9604], ["O", 0.8694, 0.166, 0.6441], ["O", 0.3641, 0.6784, 0.6425], ["Ta", 0.8641, 0.5723, 0.8345], ["O", 0.764, 0.2286, 0.9157], ["O", 0.0954, 0.3378, 0.9214], ["O", 0.5727, 0.9714, 0.8925], ["O", 0.0929, 0.9244, 0.6982], ["O", 0.8547, 0.4569, 0.7451], ["Ga", 0.0033, 0.3337, 0.6644], ["O", 0.071, 0.0927, 0.9116], ["Ta", 0.0672, 0.6974, 0.8986], ["Ta", 0.3349, 0.985, 0.9376], ["Ga", 0.8212, 0.4851, 0.6648], ["O", 0.1962, 0.1547, 0.7242], ["O", 0.0322, 0.2459, 0.7491], ["Ta", 0.496, 0.8547, 0.6661], ["O", 0.003, 0.7792, 0.7458], ["O", 0.198, 0.6301, 0.9086], ["O", 0.5013, 0.1961, 0.6968], ["O", 0.0642, 0.0201, 0.7719], ["O", 0.1987, 0.0889, 0.8273], ["O", 0.6305, 0.9764, 0.6966], ["O", 0.4714, 0.6832, 0.6894], ["Ga", 0.5442, 0.6801, 0.9409], ["Ta", 0.9082, 0.9121, 0.9213], ["O", 0.4378, 0.878, 0.9347], ["Ta", 0.4298, 0.6518, 0.8242], ["Ta", 0.2713, 0.2802, 0.8193], ["O", 0.6511, 0.3584, 0.6427], ["O", 0.877, 0.8963, 0.8752], ["O", 0.5852, 0.4088, 0.7454]]}, "definitions": "The barrier for holes is the channel's valence edge less the insulator's, and that for electrons is the insulator's conduction edge less the channel's. By our own rule, the glass's valence edge passes over one filled level for every 20 anions, which in oxides usually puts it 0.2 to 0.7 eV under the highest, and with nitrogen can put it further. Its conduction edge passes over up to as many empty levels that are spread over fewer than ten atoms.", "run_times": ["r²SCAN and HSE06 on the channel's crystal (4 atoms): 11 s on 16 vCPUs (Intel Xeon).", "melt, quench and vibrations of the glass with PET-MAD, 6 runs (96 atoms): 1,334 to 1,470 s each on 4 vCPUs (AMD EPYC).", "r²SCAN relaxation of the glass in the DFT code, 6 runs (96 atoms): 262 to 1,346 s each on 16 vCPUs (Intel Xeon).", "levels of the glass in the DFT code, once with HSE06 and twice with dielectric-dependent PBE0, 6 runs (96 atoms): 199 to 404 s each on 16 vCPUs (AMD EPYC).", "melt and quench of the insulator on the channel with PET-MAD, 10 runs (286 atoms): 1,028 to 1,871 s each on 16 vCPUs (AMD EPYC, Intel Xeon).", "r²SCAN relaxation of the stack in the DFT code, 10 runs (376 atoms): 336 to 898 s each on 16 vCPUs (AMD EPYC, Intel Xeon)."]}